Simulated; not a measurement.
{"formula": "C8H13NO5S", "space_group": "Cmc2_1", "property": "relaxed structure and formation energy", "method": {"name": "r²SCAN+rVV10", "program": "dft", "known_error": "On molecular and organic crystals with hydrogen in our tests, none with a Hubbard U, it put 14 formation energies 0.1 eV per atom below their measured enthalpies, and made volumes 5% too small, on average. Its competing phases and elements may have used any of our builds. Put on one zero, their energies agreed within 0.13 meV per atom in nine of ten, but about one magnetic run in fifty ended in another state."}, "notes": ["The hull is built from a list of measured and predicted phases of these elements, in the same method. Most of those were relaxed by a learned potential and then loosely by DFT, which in a few left the potential's cell as it was.", "The formation energy leaves out zero-point energy, which matters with so much hydrogen, and in our tests those of compounds rich in N–H bonds lay 0.06 to 0.19 eV per atom below their measured enthalpies.", "The cohesive energy is relative to free atoms, and not to free molecules.", "An organic compound can lie far above the hull and still keep, since its bonds change only over high barriers.", "The groups are judged by their atoms' distances, and leave out bonds to metals.", "A label such as C1 counts that element's sites, in the structure's order.", "The formation energy is relative to graphite, H₂ molecules, O₂ molecules, N₂ molecules and orthorhombic S₈.", "Our list of phases has no other structure of this formula, so none was compared.", "In a crystal of molecules, the gap in r²SCAN+rVV10 was typically 35 to 45% narrower than by G₀W₀ in our tests."], "values": {"formation_energy_eV_per_atom": -0.399, "energy_above_hull_meV_per_atom": 234, "cohesive_energy_eV_per_atom": 4.48, "band_gap_eV": 3.72, "gap_is_direct": false, "least_direct_gap_eV": 3.78, "density_g_per_cm3": 1.57, "volume_Å3_per_atom": 8.87, "magnetic_order": "none", "covalent_groups_of_non_metals_per_formula_unit": {"C8H13NO5S": 1}, "dimensions_of_bonding": 0, "is_polar": true, "nearest_neighbours_Å": {"H–N": 1.02, "C–H": 1.09, "C–O": 1.21, "O–S": 1.5}, "neighbours": {"C1": "1 H at 1.10 Å, 1 N at 1.45 Å and 2 C at 1.51 and 1.53 Å", "C2": "2 H at 1.09 Å (111° apart), 1 C at 1.53 Å and 1 S at 1.81 Å (C–C–S 111°)", "C3": "2 O at 1.21 and 1.34 Å (123° apart) and 1 C at 1.51 Å", "C4": "3 H at 1.09 Å and 1 O at 1.44 Å", "H1": "1 N at 1.02 Å, facing 1 O at 2.08 Å (N–H···O 159°)", "H2, H3, H4, H5, H6 and H7": "1 C at 1.09 to 1.10 Å", "O1": "1 S at 1.50 Å", "O2": "1 C at 1.21 Å", "O3": "2 C at 1.34 and 1.44 Å (115° apart)", "N": "1 H at 1.02 Å and 2 C at 1.45 Å (C–N–C 110°)", "S": "1 O at 1.50 Å and 2 C at 1.81 Å"}, "lowest_mixture_of_other_formulas": [{"formula": "H2O", "space_group": "R-3", "share_of_atoms": 0.464, "formation_energy_eV_per_atom": -1.067, "structure_is_from": "the Materials Project"}, {"formula": "C", "share_of_atoms": 0.28}, {"formula": "(NH4)2CO3·H2O", "space_group": "Pnma", "share_of_atoms": 0.101, "formation_energy_eV_per_atom": -0.855, "structure_is_from": "OQMD"}, {"formula": "(NH4)2S5", "space_group": "P2_1/c", "share_of_atoms": 0.089, "formation_energy_eV_per_atom": -0.3, "structure_is_from": "the Materials Project"}, {"formula": "(NH4)2S", "space_group": "Fm-3m", "share_of_atoms": 0.066, "formation_energy_eV_per_atom": -0.377, "structure_is_from": "OQMD"}], "energy_above_that_mixture_meV_per_atom": 234}, "structure": {"cell": {"a": 19.293, "b": 8.072, "c": 6.377}, "sites": [["C", "8b", 0.0619, 0.2104, 0], ["C", "8b", 0.0704, 0.332, 0.1818], ["C", "8b", 0.1251, 0.2193, 0.8611], ["C", "8b", 0.2435, 0.1541, 0.8396], ["H", "4a", 0, 0.1813, 0.7452], ["H", "8b", 0.0606, 0.0842, 0.0651], ["H", "8b", 0.0705, 0.4613, 0.1312], ["H", "8b", 0.1165, 0.3048, 0.2744], ["H", "8b", 0.218, 0.4065, 0.4375], ["H", "8b", 0.2371, 0.0906, 0.69], ["H", "8b", 0.2412, 0.2178, 0.3113], ["O", "4a", 0, 0.1285, 0.4265], ["O", "8b", 0.1283, 0.2818, 0.6889], ["O", "8b", 0.1797, 0.1479, 0.9559], ["N", "4a", 0, 0.2496, 0.8799], ["S", "4a", 0, 0.3088, 0.368]], "relaxed_in": "r²SCAN+rVV10", "before_relaxation": {"source": "a measured one from the Crystallography Open Database", "space_group": "Cmc2_1", "cell": {"a": 19.486, "b": 8.35, "c": 6.557}, "sites": [["C", "8b", 0.0614, 0.2113, 0], ["C", "8b", 0.069, 0.3257, 0.1811], ["C", "8b", 0.1243, 0.2215, 0.864], ["C", "8b", 0.2407, 0.1471, 0.8394], ["H", "4a", 0, 0.196, 0.7689], ["H", "8b", 0.0569, 0.1016, 0.0513], ["H", "8b", 0.0697, 0.4352, 0.1317], ["H", "8b", 0.1124, 0.3052, 0.2489], ["H", "8b", 0.2246, 0.4075, 0.4166], ["H", "8b", 0.2335, 0.0923, 0.7124], ["H", "8b", 0.2449, 0.245, 0.313], ["O", "4a", 0, 0.1299, 0.4206], ["O", "8b", 0.1271, 0.2828, 0.7013], ["O", "8b", 0.1773, 0.1491, 0.9539], ["N", "4a", 0, 0.2526, 0.8856], ["S", "4a", 0, 0.3027, 0.3619]]}}, "measured": ["Measured at an unlisted temperature: a = 19.486 Å, b = 8.350 Å and c = 6.557 Å (Hutton et al., Journal of the Chemical Society, Perkin Transactions 2, 2002; COD 7205022). The relaxed volume is 6.9% smaller. In the measured cell, the relaxed fractional coordinates put every atom but H within 0.09 Å of its measured place, and every H within 0.24 Å. A measured place of H is often rough, above all where it was found with X-rays, which hardly see H and put it too near the atom that it is bonded to."], "notes_on_the_results": {"notes": ["DFT reaches this structure both by itself and after a learned potential has taken the relaxation's first steps. No distortion of lower symmetry was looked for, except any that an order of spins or orbitals brings, so the crystal may be unstable against one.", "Its volume ends 7% smaller than in the measured structure from which it began. The calculation leaves out thermal and zero-point expansion.", "The strongest bonds, judged by their lengths, form separate C₈H₁₃O₅NS groups, and the shortest contact between those is H–O at 2.08 Å. Between atoms other than H it is C–O at 3.02 Å.", "No moments survive from a start with parallel spins.", "The band gap is indirect, from the zone-boundary point k = (0.5, 0.5, 0) to the zone-boundary point k = (1, 0, 0). The least direct gap lies at a point near k = (1, 0.39, 0). Here k is in the reciprocal axes of the conventional cell."]}, "run_times": {"relaxation_and_ground_state": ["The learned potential PET-MAD, first guess at the structure, which DFT may not use (56 atoms): 28 s on 4 vCPUs (AMD EPYC).", "r²SCAN+rVV10 single point, 2 runs (56 atoms, 24 k-points, spin-polarised): 10 s each on 16 vCPUs (AMD EPYC).", "r²SCAN+rVV10 relaxation, 4 runs (56 atoms): from 17 s (80 k-points, 2 steps) to 43 s (24 k-points, 15 steps) on 16 vCPUs, summing to 1.7 min.", "r²SCAN+rVV10 single point with band energies, 3 runs (56 atoms, 24 k-points): from 12 s (bands at 32 k-points) to 19 s (bands at 47 k-points) on 16 vCPUs (AMD EPYC), summing to 43 s.", "Together these used 46 vCPU-minutes."]}}